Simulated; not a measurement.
{"material": "amorphous SiO₂/largely crystalline HfO₂ with an oxide layer of 50% Ge and 50% Mo", "family": "dipole layers between amorphous silica and largely crystalline hafnia", "design": {"dopant": "Mo", "codopant": "Ge", "share": 50}, "added_cations_1e14_per_cm2": {"Ge": 3.63, "Mo": 3.63}, "method": "Learned potentials made this structure. NEP89 quenched the two films, and PET-MAD relaxed them, and then, with every mass set to 25 u, melted the middle of the stack at 5000 K, held it at 3200 K for 4.5 ps, cooled it to 1400 K in 9 ps and then to 100 K, and relaxed it. r²SCAN at 500 eV (PAW, Γ point, dipole correction) then relaxed it for up to 12 steps, towards 0.12 eV/Å. Atoms tagged 0 stayed where the potentials put them, and those tagged 2 moved as one body. The undoped stacks' and crystalline oxides' values were calculated beforehand in the DFT code, with the same PAW files. A threshold shift is the vacuum step of a blank, which is the same stack with a layer of HfO₂, less this stack's.", "check_against_measurements": "This method missed its check: for six elements, differences between mean shifts were 0.32 V off, where 0.25 was allowed and predicting no change gives 0.44. That supports a large change's direction, and not its size. The other quantities are unchecked. No measured shift was compared for Ge. No measured shift was compared for Mo.", "limits": "There is no silicon channel, gate metal or fixed charge, and the layer was put at the interface by hand. The potentials have no explicit long-range electrostatics. PET-MAD's energies favour large dipoles more than r²SCAN's do, so it probably exaggerates differences between layers. The slab's free faces can set its gap. The melt's height is fixed by an assumed volume for each oxide, which the added thickness mostly repeats.", "note": "This is one small glass. Its step scatters from glass to glass by 0.6 to 1.2 V, depending on the layer, so only the mean of many is a prediction. A state's shares are as the DFT code divides it among the atoms, and another division would give other shares.", "zero_of_the_shifts": "The blank only adds HfO₂ to HfO₂, which should shift nothing, yet its vacuum step lies 0.26 ± 0.05 V from that of the stack with no layer, for an unknown cause. So the zero of these shifts is unsure by about that much, and those from the blank were mostly more negative than the measured ones.", "threshold_shift_of_all_cells_V": {"mean": -0.362, "standard_error": 0.067, "cells": 127, "mean_from_the_stack_with_no_layer": -0.097}, "r2SCAN": {"vacuum_step_hafnia_less_silica_eV": -1.732, "slab_gap_eV": 2.511, "highest_filled_state_shares": {"Si": 0.0, "O": 0.95, "Hf": 0.04, "Mo": 0.0, "Ge": 0.01}, "lowest_empty_state_shares": {"Si": 0.0, "O": 0.39, "Hf": 0.0, "Mo": 0.58, "Ge": 0.02}, "threshold_shift_V": -0.35, "largest_force_left_eV_per_angstrom": 0.094, "dopants": {"Ge": {"effective_coordination_number": 4.14, "oxygen_bond_angstrom": 1.773, "share_of_its_oxygens_on_Si": 0.12, "share_of_its_oxygens_on_Hf": 0.59}, "Mo": {"effective_coordination_number": 3.97, "oxygen_bond_angstrom": 1.792, "share_of_its_oxygens_on_Si": 0.12, "share_of_its_oxygens_on_Hf": 0.35}}, "Si_O_Si_bridges": 44, "oxygens_on_one_Si": 8, "O_O_bonds": 0}, "structure_from_the_learned_potentials": {"cell_angstrom": [10.5, 10.5, 30.0], "elements": "Si Si Si O O Si O Si O O O O O Si O Si O Si O O O Si O O Si O O O O O Si Si Si O Si Si O Si O O O O Si O Si O O O O O Si Si O O O Si Si O O O Si O O Si O O O O O O O O Hf O O O Hf O O O O O O O O O O O Hf Hf O O O O Hf O Hf Hf Hf Hf Hf O O O O Hf O Hf O Hf Hf O O O O Hf O O Hf O Hf Hf Hf O O Hf Hf O Hf Hf O O O O Hf O O O O O O O O O O Mo O O O Ge O O O O O O O O Ge Mo O O O O Ge Ge Mo O O O O Mo", "tags": "1000001001111010101000100000111111001100000110100011111111101111011010001222122122122221111112211121212112121222112111222112211122122121112212211111111111111111111111111111", "positions_angstrom": [[3.864, 6.388, 11.964], [4.351, 6.326, 8.816], [2.448, 8.462, 7.968], [2.838, 4.144, 6.128], [7.627, 9.33, 5.27], [5.653, 1.527, 7.717], [4.783, 1.027, 9.01], [7.677, 0.293, 5.964], [6.146, 0.677, 6.398], [2.701, 2.293, 12.45], [7.871, 9.813, 11.298], [3.885, 6.402, 10.344], [5.157, 7.102, 12.648], [7.079, 5.138, 6.07], [9.967, 8.886, 12.604], [1.261, 4.443, 6.377], [2.094, 1.832, 8.517], [0.442, 7.311, 6.318], [2.626, 0.442, 10.591], [1.574, 8.473, 6.584], [0.241, 3.421, 5.576], [9.214, 2.897, 5.892], [8.042, 7.217, 12.132], [8.537, 1.519, 5.233], [8.112, 7.9, 5.9], [5.745, 7.101, 8.658], [7.882, 7.853, 7.521], [10.353, 6.924, 7.769], [0.125, 3.319, 10.057], [9.53, 0.978, 12.382], [0.156, 7.327, 9.336], [8.437, 0.847, 11.182], [7.849, 5.8, 11.38], [0.364, 5.997, 10.239], [7.291, 6.694, 8.51], [4.309, 4.074, 6.806], [3.654, 4.819, 12.377], [8.834, 8.508, 11.518], [3.362, 9.729, 8.316], [4.557, 2.524, 7.118], [8.149, 4.062, 5.508], [8.451, 0.153, 7.382], [8.473, 1.536, 8.25], [9.54, 8.239, 10.083], [3.182, 0.679, 9.098], [7.405, 5.312, 7.662], [1.452, 8.288, 9.246], [3.285, 7.091, 7.882], [7.002, 2.208, 8.32], [9.685, 7.836, 5.466], [2.683, 0.695, 12.194], [0.022, 4.626, 11.044], [7.985, 6.252, 9.849], [2.748, 7.417, 12.592], [1.094, 4.384, 12.22], [10.335, 10.328, 13.233], [9.543, 10.029, 16.368], [9.034, 1.097, 9.698], [1.108, 10.174, 16.534], [4.376, 4.826, 8.24], [2.553, 3.775, 11.833], [6.528, 4.856, 11.529], [1.407, 0.108, 13.03], [1.472, 3.262, 9.111], [0.984, 4.418, 7.997], [2.628, 3.708, 10.188], [3.949, 10.358, 12.722], [9.368, 2.627, 7.49], [9.873, 10.254, 14.782], [7.318, 6.586, 5.335], [1.026, 5.926, 5.74], [5.529, 4.662, 5.88], [4.153, 8.033, 19.483], [3.864, 6.431, 22.944], [6.352, 1.185, 24.703], [3.864, 9.931, 22.946], [6.681, 3.034, 20.709], [6.394, 6.432, 22.746], [1.147, 6.427, 22.767], [5.254, 4.656, 21.115], [6.351, 4.682, 24.701], [3.552, 1.177, 24.764], [7.838, 1.317, 20.861], [8.791, 8.179, 24.767], [1.106, 4.678, 24.724], [6.352, 8.188, 24.696], [9.121, 2.924, 22.952], [7.858, 4.68, 20.767], [6.798, 10.018, 20.687], [4.082, 8.581, 13.522], [5.248, 7.966, 21.183], [2.505, 4.677, 20.881], [5.821, 1.14, 17.967], [6.393, 9.938, 22.742], [2.403, 6.428, 24.347], [5.627, 8.807, 17.143], [1.449, 6.461, 20.684], [9.345, 4.902, 19.236], [10.239, 1.176, 23.247], [9.394, 1.112, 19.472], [7.644, 9.929, 24.331], [2.861, 6.481, 19.235], [1.148, 9.929, 22.766], [1.597, 7.334, 16.879], [3.358, 2.773, 19.625], [2.403, 2.927, 24.347], [2.89, 1.388, 17.513], [10.236, 4.676, 23.249], [0.122, 6.563, 19.219], [7.644, 6.429, 24.334], [2.403, 9.928, 24.347], [9.121, 9.927, 22.95], [5.78, 3.641, 18.873], [2.518, 8.362, 20.806], [6.396, 2.927, 22.744], [1.59, 2.79, 20.686], [0.041, 8.237, 21.155], [9.529, 8.667, 17.228], [7.644, 2.925, 24.333], [3.551, 8.178, 24.763], [4.982, 4.681, 23.228], [3.971, 4.734, 19.404], [6.72, 6.441, 20.602], [1.148, 2.922, 22.765], [3.867, 2.93, 22.948], [9.309, 8.253, 19.241], [4.06, 0.884, 19.224], [1.488, 5.175, 15.147], [4.982, 8.182, 23.225], [4.984, 1.181, 23.227], [0.036, 4.507, 20.867], [1.107, 8.18, 24.724], [8.79, 4.675, 24.765], [7.095, 2.993, 16.186], [10.237, 8.179, 23.249], [5.237, 2.62, 12.999], [2.426, 0.651, 20.569], [6.002, 9.074, 14.467], [1.108, 1.18, 24.724], [8.794, 1.175, 24.766], [10.495, 1.395, 21.154], [9.121, 6.428, 22.955], [3.55, 4.68, 24.762], [0.279, 9.946, 19.414], [2.721, 4.58, 17.568], [1.165, 1.538, 17.178], [7.33, 3.486, 13.904], [7.288, 1.971, 11.318], [9.737, 0.915, 17.303], [6.728, 2.61, 17.8], [8.23, 2.868, 18.821], [7.838, 10.286, 16.17], [4.619, 3.898, 15.381], [5.344, 6.408, 19.113], [8.185, 10.032, 19.149], [7.796, 8.2, 20.773], [8.146, 6.476, 18.991], [5.254, 1.087, 15.382], [6.725, 3.284, 12.269], [6.108, 9.948, 15.974], [9.045, 4.742, 11.695], [0.624, 2.422, 18.822], [5.274, 1.338, 20.975], [10.318, 4.775, 17.376], [1.336, 9.715, 20.852], [2.355, 8.921, 16.737], [5.73, 2.788, 14.798], [3.131, 9.37, 18.244], [1.077, 2.522, 15.836], [5.237, 9.769, 19.525], [3.404, 8.87, 15.385], [1.391, 5.483, 16.784]]}, "structure_after_r2SCAN": {"cell_angstrom": [10.5, 10.5, 30.0], "elements": "Si Si Si O O Si O Si O O O O O Si O Si O Si O O O Si O O Si O O O O O Si Si Si O Si Si O Si O O O O Si O Si O O O O O Si Si O O O Si Si O O O Si O O Si O O O O O O O O Hf O O O Hf O O O O O O O O O O O Hf Hf O O O O Hf O Hf Hf Hf Hf Hf O O O O Hf O Hf O Hf Hf O O O O Hf O O Hf O Hf Hf Hf O O Hf Hf O Hf Hf O O O O Hf O O O O O O O O O O Mo O O O Ge O O O O O O O O Ge Mo O O O O Ge Ge Mo O O O O Mo", "tags": "1000001001111010101000100000111111001100000110100011111111101111011010001222122122122221111112211121212112121222112111222112211122122121112212211111111111111111111111111111", "positions_angstrom": [[4.036, 6.504, 11.953], [4.351, 6.326, 8.816], [2.448, 8.462, 7.968], [2.838, 4.144, 6.128], [7.627, 9.33, 5.27], [5.653, 1.527, 7.717], [4.812, 1.013, 9.011], [7.677, 0.293, 5.964], [6.146, 0.677, 6.398], [2.983, 2.393, 12.373], [7.993, 9.859, 11.392], [3.873, 6.482, 10.342], [5.429, 7.214, 12.428], [7.079, 5.138, 6.07], [10.134, 9.013, 12.649], [1.261, 4.443, 6.377], [2.135, 1.855, 8.552], [0.442, 7.311, 6.318], [2.722, 0.443, 10.604], [1.574, 8.473, 6.584], [0.241, 3.421, 5.576], [9.214, 2.897, 5.892], [8.255, 7.25, 12.198], [8.537, 1.519, 5.233], [8.112, 7.9, 5.9], [5.745, 7.101, 8.658], [7.882, 7.853, 7.521], [10.353, 6.924, 7.769], [0.209, 3.327, 10.097], [9.679, 1.069, 12.374], [0.18, 7.338, 9.333], [8.536, 0.896, 11.219], [7.954, 5.865, 11.418], [0.43, 6.014, 10.234], [7.291, 6.694, 8.51], [4.309, 4.074, 6.806], [3.783, 4.943, 12.366], [8.99, 8.573, 11.588], [3.362, 9.729, 8.316], [4.557, 2.524, 7.118], [8.149, 4.062, 5.508], [8.451, 0.153, 7.382], [8.473, 1.536, 8.25], [9.612, 8.27, 10.125], [3.213, 0.679, 9.094], [7.405, 5.312, 7.662], [1.47, 8.3, 9.248], [3.285, 7.091, 7.882], [7.002, 2.208, 8.32], [9.685, 7.836, 5.466], [2.886, 0.788, 12.175], [0.122, 4.651, 11.06], [7.977, 6.318, 9.879], [3.061, 7.577, 12.747], [1.222, 4.422, 12.22], [10.542, 10.469, 13.242], [9.848, 10.333, 16.406], [9.052, 1.128, 9.704], [1.916, 10.599, 16.324], [4.376, 4.826, 8.24], [2.702, 3.878, 11.804], [6.651, 4.905, 11.646], [1.61, 0.252, 13.02], [1.528, 3.295, 9.121], [0.984, 4.418, 7.997], [2.7, 3.805, 10.157], [4.188, 10.476, 12.691], [9.368, 2.627, 7.49], [10.215, 10.477, 14.827], [7.318, 6.586, 5.335], [1.026, 5.926, 5.74], [5.529, 4.662, 5.88], [4.92, 8.443, 19.408], [4.592, 6.82, 22.946], [7.079, 1.574, 24.705], [4.592, 10.319, 22.948], [7.333, 3.407, 20.699], [7.122, 6.82, 22.748], [1.875, 6.816, 22.769], [5.947, 5.042, 21.12], [7.078, 5.071, 24.702], [4.28, 1.566, 24.766], [8.536, 1.733, 20.84], [9.519, 8.568, 24.768], [1.834, 5.066, 24.725], [7.079, 8.576, 24.698], [9.849, 3.313, 22.954], [8.55, 5.036, 20.789], [7.481, 10.432, 20.685], [4.522, 8.716, 13.452], [5.954, 8.365, 21.163], [3.194, 5.098, 20.858], [6.514, 1.718, 18.278], [7.121, 10.327, 22.744], [3.131, 6.817, 24.349], [6.097, 8.798, 17.226], [2.199, 6.914, 20.678], [10.046, 5.264, 19.271], [10.966, 1.565, 23.248], [10.091, 1.493, 19.464], [8.372, 10.318, 24.333], [3.596, 6.914, 19.227], [1.876, 10.318, 22.768], [2.293, 7.758, 16.868], [4.083, 3.194, 19.628], [3.131, 3.316, 24.348], [3.52, 1.853, 17.536], [10.964, 5.065, 23.251], [0.848, 6.934, 19.238], [8.372, 6.818, 24.335], [3.131, 10.317, 24.349], [9.848, 10.316, 22.952], [6.563, 4.243, 18.816], [3.238, 8.804, 20.76], [7.124, 3.316, 22.746], [2.276, 3.196, 20.666], [0.761, 8.628, 21.159], [10.134, 9.008, 17.255], [8.372, 3.314, 24.335], [4.279, 8.567, 24.765], [5.71, 5.07, 23.229], [4.675, 5.159, 19.394], [7.432, 6.819, 20.617], [1.876, 3.311, 22.766], [4.594, 3.318, 22.95], [10.004, 8.622, 19.29], [4.714, 1.298, 19.219], [2.186, 5.57, 15.188], [5.709, 8.571, 23.227], [5.712, 1.569, 23.228], [0.733, 4.834, 20.867], [1.835, 8.568, 24.726], [9.518, 5.064, 24.766], [7.777, 3.044, 16.152], [10.965, 8.567, 23.251], [5.499, 2.785, 13.304], [3.117, 1.09, 20.597], [6.54, 8.992, 14.39], [1.836, 1.569, 24.726], [9.522, 1.564, 24.767], [11.197, 1.752, 21.157], [9.849, 6.817, 22.956], [4.278, 5.069, 24.764], [0.994, 10.327, 19.391], [3.38, 5.014, 17.603], [1.803, 1.842, 17.113], [7.733, 3.482, 13.91], [7.35, 1.986, 11.397], [10.311, 1.19, 17.253], [7.444, 3.092, 17.831], [8.974, 3.292, 18.782], [8.159, 10.386, 16.253], [5.25, 3.939, 15.786], [6.08, 6.802, 19.127], [8.886, 10.402, 19.18], [8.496, 8.595, 20.795], [8.865, 6.85, 19.035], [5.77, 1.071, 15.597], [6.933, 3.342, 12.369], [6.474, 9.845, 15.914], [9.143, 4.782, 11.692], [1.282, 2.734, 18.798], [5.964, 1.711, 21.045], [10.982, 5.173, 17.382], [2.049, 10.142, 20.847], [3.043, 9.333, 16.729], [6.231, 2.82, 15.014], [3.806, 9.82, 18.224], [1.676, 2.889, 15.827], [5.929, 10.19, 19.509], [4.216, 9.203, 15.429], [2.05, 5.897, 16.819]]}, "run_times": ["melt and quench of 2 cells with the learned potential PET-MAD, 64 runs (172 atoms): 2,213 to 8,244 s each on 4 vCPUs (AMD EPYC, Intel Xeon).", "r²SCAN relaxation, 128 runs (172 atoms): 115 to 1,035 s each on 16 vCPUs (AMD EPYC, Intel Xeon).", "HSE06 single point, 4 runs (172 atoms): 483 to 725 s each on 16 vCPUs (AMD EPYC, Intel Xeon)."]}